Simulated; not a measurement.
{"formula": "Ba2AgSb", "space_group": "Fm-3m", "property": "point defect", "of": {"defect": "Ag vacancy"}, "method": {"name": "r²SCAN+rVV10 supercell at one k-point, searched from several starting structures in PBEsol, corrected for its size, and set against HSE06's band edges", "program": "VASP 6.6.1, with our DFT code for the band edges and the permittivity, and pydefect 0.10.1 for the correction"}, "notes": ["Charges from +3 to −1 were calculated, in a supercell of 48 atoms whose images lie 11.7 Å apart. There, at one mean-value k-point, away from Γ, VASP relaxed ten defect structures with PBEsol, and then, with r²SCAN+rVV10, the best at each charge that the defect held. A relaxation stops, often at its first step in the second functional, once it is predicted to gain under 4 meV more in the first or 8 meV in the second, and that gain is counted. One that runs out of steps may have up to 50 meV left. The size correction (after Kumagai and Oba) uses a static permittivity of 34."], "caution": "Some of these results are doubtful; see the notes after them.", "values": {"host_band_gap_eV": 0.48, "stable_charges": [1, 0], "transition_levels": [{"charges": "+1/0", "above_valence_band_eV": 0.47, "below_conduction_band_eV": 0.0, "kind": "shallow donor"}], "formation_energy_with_fermi_level_at_valence_band_top_eV": {"+1": -0.41, "0": 0.07}, "formation_energy_with_fermi_level_in_mid_gap_eV": -0.17, "growth_for_these_energies": {"favours_the_defect": "most", "chemical_potentials_from_elements_at_0_K_eV": {"Ag": -0.04}, "in_equilibrium_with": ["the phases into which the crystal would decompose, in its place", "solid BaAg₂ from the Materials Project", "solid BaAg₅ from the Materials Project"]}}, "structure": {"cell": {"a": 8.259}, "sites": [["Ba", "8c", 0.25, 0.25, 0.25], ["Ag", "4a", 0, 0, 0], ["Sb", "4b", 0.5, 0.5, 0.5]], "relaxed_in": "r²SCAN+rVV10", "starting_structure": "a calculated one from the Alexandria database"}, "ground_state": {"method": "r²SCAN+rVV10", "program": "our DFT code", "energy_above_hull_meV_per_atom": 48, "magnetic_order": "none"}, "notes_on_the_results": {"notes": ["Aligned by the mean electrostatic potential, HSE06's valence-band top lies 0.02 eV below r²SCAN+rVV10's, and its conduction-band bottom 0.09 eV above r²SCAN+rVV10's, whose gap is 0.36 eV with the supercell's settings. These values leave out spin–orbit coupling, which hardly changes the ground state's gap. Unless it is said below, a deep level stays put while those edges move, so its depth changes by that edge's shift.", "The level (+1/0) is shallow: no deeper state of its electron was found by a search that began in PBEsol, and a hydrogen-like model with a calculated band mass of 0.18 free-electron masses binds it by under 0.01 eV.", "At a charge of +1, its 8 nearest Ba (at first 3.58 Å away) move about 0.1 Å outwards, and its 6 nearest Sb (at first 4.13 Å away) move about 0.05 Å inwards.", "These energies put the crystal 48 meV per atom above its competing phases of other formulas, so it is taken as level with them, which narrows the chemical potentials' range or fixes them.", "With the Fermi level less than 0.41 eV above the valence-band top its energy is below zero, so it would form until it had pushed the Fermi level back.", "The remaining notes are on the crystal's structure and ground state.", "In r²SCAN+rVV10, a gap as narrow as this crystal's is often half the real one, or less."], "on_the_method": {"known_error": "This sort of defect wasn't checked systematically, but donors' levels deeper than 0.1 eV were 0.4 eV from measured ones on average, and anion vacancies' 0.6 eV; formation energies were 0.5 eV off for Schottky and Frenkel pairs, nearly all in halides, and a like calculation of neutral oxygen vacancies was 0.8 eV off."}}, "run_times": {"this_property": ["Our DFT code, r²SCAN single point, 2 runs (4 atoms): 5 s (4×4×4 k-mesh) and 6 s (7×7×7 k-mesh) on 4 vCPUs (AMD EPYC).", "Our DFT code, r²SCAN single point with band energies, 4 runs (4 atoms, 6×6×6 k-mesh): from 5 s (bands at 7 k-points) to 8 s (bands at 49 k-points) on 4 vCPUs (AMD EPYC), summing to 26 s.", "Our DFT code, HSE06 single point with band energies (4 atoms, 5×5×5 k-mesh, bands at 5 k-points): 57 s on 16 vCPUs (AMD EPYC).", "Our DFT code, r²SCAN single point with band energies (4 atoms, 5×5×5 k-mesh, bands at 4 k-points): 5 s on 4 vCPUs (Intel Xeon).", "Our DFT code, r²SCAN DFPT Γ-point phonons, permittivity and Born charges with their ground state (4 atoms, 6×6×6 k-mesh, 9×9×9 k-mesh for the density and further k-points of its own for the field's response): 98 s on 4 vCPUs (Intel Xeon).", "pydefect, finite-size charge corrections, 9 runs: 2 to 3 s each on 4 vCPUs (AMD EPYC), summing to 21 s.", "Its runs, timed or not, include those on the perfect crystal, and any on an element, but not those behind its hull of competing phases."]}}